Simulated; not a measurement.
{"formula": "Sc2(TeO3)3", "space_group": "P2_1/c", "property": "relaxed structure and formation energy", "method": {"name": "r²SCAN", "program": "our DFT code", "known_error": "On oxides and halides in our tests, it missed measured formation enthalpies by 0.07 eV per atom and volumes by 1% on average. Its competing phases and elements may have used any of our builds. Put on one zero, their energies agreed within 0.13 meV per atom in nine of ten, but about one magnetic run in fifty ended in another state."}, "notes": ["The values with spin–orbit coupling rest on a further run, with no atom moved. All the others leave it out. In our tests on six compounds, our DFT code and VASP differed by 0.01 eV per atom on average in the coupling's effect on the formation energy.", "The hull is built from a list of measured and predicted phases of these elements, in the same method. Most of those were relaxed by a learned potential and then loosely by DFT, which in a few left the potential's cell as it was.", "In our tests the cohesive energies of 22 transition metals missed by 0.4 eV per atom on average, and a compound carries its elements' errors in proportion.", "A label such as Sc1 counts that element's sites, in the structure's order.", "The formation energy is relative to hcp Sc (ferromagnetic in r²SCAN, unlike the real metal; the moments lower that metal by about 40 meV per Sc atom), trigonal Te and O₂ molecules.", "A real form can lie above another if it is made at high pressure or temperature. DFT can also misrank two forms, as r²SCAN puts rutile above anatase, and hcp Co above bcc.", "The gap in r²SCAN is typically 20 to 30% too narrow, by our tests."], "values": {"formation_energy_eV_per_atom": -2.085, "energy_above_hull_meV_per_atom": 7, "cohesive_energy_eV_per_atom": 4.97, "band_gap_eV": 3.79, "gap_is_direct": false, "least_direct_gap_eV": 3.86, "density_g_per_cm3": 4.82, "volume_Å3_per_atom": 15.17, "magnetic_order": "none", "formation_energy_with_spin_orbit_eV_per_atom": -2.073, "band_gap_with_spin_orbit_eV": 3.74, "least_direct_gap_with_spin_orbit_eV": 3.79, "dimensions_of_bonding": 3, "is_polar": false, "nearest_neighbours_Å": {"Te–O": 1.87, "Sc–O": 2.03}, "neighbours": {"Sc1": "6 O at 2.03 to 2.24 Å [ScO₆ octahedron, uneven bonds, angles 73 to 99°]", "Sc2": "7 O at 2.07 to 2.43 Å", "Te1, Te2 and Te3": "3 O at 1.87 to 1.91 Å [TeO₃ trigonal pyramid]", "O1, O7 and O9": "1 Te at 1.90 to 1.91 Å and 2 Sc at 2.14 to 2.24 Å", "O2": "1 Te at 1.87 Å and 2 Sc at 2.14 and 2.43 Å", "O3, O4, O5, O6 and O8": "1 Te at 1.87 to 1.88 Å and 1 Sc at 2.03 to 2.09 Å (Te–O–Sc 118 to 163°)"}, "shortest_distances_of_other_pairs_Å": {"Sc–Sc": 3.48}, "lowest_mixture_of_other_formulas": [{"formula": "Sc2Te5O13", "space_group": "P-1", "share_of_atoms": 0.794, "formation_energy_eV_per_atom": -1.791, "structure_is_from": "the Materials Project"}, {"formula": "Sc6TeO12", "space_group": "R-3", "share_of_atoms": 0.201, "formation_energy_eV_per_atom": -3.33, "structure_is_by_analogy": true}, {"formula": "Te", "share_of_atoms": 0.005}], "energy_above_that_mixture_meV_per_atom": 6}, "measured": ["Measured at 298 K: a = 5.234 Å, b = 24.396 Å, c = 7.319 Å and β = 116.22° (Song et al., Inorganic Chemistry, 2014; COD 4338818). The relaxed volume is 1.4% larger. In the measured cell, the relaxed fractional coordinates put every atom within 0.16 Å of its measured place.", "Measured: volume 14.97 Å³/atom (298 K, diffraction)."], "structure": {"cell": {"a": 5.26, "b": 24.391, "c": 7.402, "beta": 116.52}, "sites": [["Sc", "4e", 0.1213, 0.16, 0.129], ["Sc", "4e", 0.1653, 0.0291, 0.3644], ["Te", "4e", 0.2213, 0.6164, 0.0203], ["Te", "4e", 0.445, 0.5643, 0.6025], ["Te", "4e", 0.5088, 0.2235, 0.8394], ["O", "4e", 0.0405, 0.5468, 0.9462], ["O", "4e", 0.0578, 0.6191, 0.1988], ["O", "4e", 0.1424, 0.7257, 0.4305], ["O", "4e", 0.1858, 0.6159, 0.6119], ["O", "4e", 0.1892, 0.5166, 0.4082], ["O", "4e", 0.3054, 0.184, 0.9485], ["O", "4e", 0.4163, 0.0908, 0.2914], ["O", "4e", 0.4207, 0.2034, 0.3704], ["O", "4e", 0.4651, 0.5278, 0.8363]], "relaxed_in": "r²SCAN", "before_relaxation": {"source": "a measured one from the Crystallography Open Database", "space_group": "P2_1/c", "cell": {"a": 5.234, "b": 24.396, "c": 7.319, "beta": 116.22}, "sites": [["Sc", "4e", 0.1107, 0.1604, 0.1218], ["Sc", "4e", 0.1659, 0.0275, 0.3617], ["Te", "4e", 0.2298, 0.6176, 0.0242], ["Te", "4e", 0.446, 0.5646, 0.6004], ["Te", "4e", 0.4966, 0.2234, 0.8283], ["O", "4e", 0.0438, 0.5486, 0.9505], ["O", "4e", 0.0864, 0.6216, 0.2141], ["O", "4e", 0.1534, 0.7263, 0.4457], ["O", "4e", 0.1887, 0.6152, 0.6191], ["O", "4e", 0.1905, 0.5165, 0.4091], ["O", "4e", 0.2971, 0.1828, 0.9378], ["O", "4e", 0.4042, 0.0918, 0.2943], ["O", "4e", 0.4063, 0.2041, 0.3624], ["O", "4e", 0.4701, 0.5271, 0.8357]]}}, "notes_on_the_results": {"notes": ["DFT reaches this structure both by itself and after a learned potential has taken the relaxation's first steps. No distortion of lower symmetry was looked for, except any that an order of spins or orbitals brings, so the crystal may be unstable against one.", "Through its 6 O, Sc1 shares an edge with 1 Sc, and corners with 6 Te. Through its 7 O, Sc2 shares edges with 3 Sc and 1 Te, and corners with 5 Te. Through its 3 O, Te1 shares an edge with 1 Sc, and corners with 4 Sc. Through its 3 O, Te2 shares corners with 4 Sc. Through its 3 O, Te3 shares corners with 3 Sc.", "The crystal lies 7 meV per atom above another structure of this formula, one built by analogy with a form of In₂Te₃O₉, in space group Pnma. That structure has a formation energy of −2.092 eV per atom and 14.1 Å³ per atom, and is listed with 56 atoms in its primitive cell. On its own mesh of k-points, that structure's gap is 3.8 eV in r²SCAN.", "The relaxed crystal is itself among the listed phases, one from the Materials Project, and the Materials Project or the COD lists a sample in its space group.", "No moments survive from a start with parallel spins.", "The band gap is indirect, from the zone-boundary point k = (0.5, 0, 0) to the zone-boundary point k = (0.5, 0, −0.5). The least direct gap lies at the zone-boundary point k = (0.5, 0, 0). Here k is in the reciprocal axes of the conventional cell."]}, "run_times": {"relaxation_and_ground_state": ["The learned potential PET-MAD, first guess at the structure, which DFT may not use (56 atoms): 15 s on 4 vCPUs (Intel Xeon).", "Our DFT code, r²SCAN single point, 4 runs (56 atoms): from 10 s (10 k-points) to 33 s (48 k-points) on 16 vCPUs (AMD EPYC), summing to 97 s.", "Our DFT code, r²SCAN relaxation, 2 runs (56 atoms): 32 s (15 k-points, 8 steps) and 38 s (10 k-points, 9 steps) on 16 vCPUs (AMD EPYC).", "Our DFT code, r²SCAN single point with band energies, 3 runs (56 atoms, 15 k-points): from 42 s (bands at 48 k-points) to 64 s (bands at 72 k-points) on 16 vCPUs (AMD EPYC), summing to 2.6 min.", "Our DFT code, r²SCAN+SOC single point with band energies (56 atoms, 10 k-points, bands at 13 k-points): 76 s on 16 vCPUs (AMD EPYC).", "Together these used 1.8 vCPU-hours."]}}